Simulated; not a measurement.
{"formula": "La11Co4Ga9", "space_group": "Cmmm", "property": "relaxed structure and formation energy", "method": {"name": "r²SCAN", "program": "dft", "known_error": "On alloys and other crystals with few anions or none in our tests, it missed measured formation enthalpies by 0.05 eV per atom and volumes by 1.5% on average. Its competing phases and elements may have used any of our builds. Put on one zero, their energies agreed within 0.13 meV per atom in nine of ten, but about one magnetic run in fifty ended in another state."}, "notes": ["A learned potential took the relaxation's first steps, and DFT finished it. No distortion of lower symmetry was looked for, except any that an order of spins or orbitals brings, so the crystal may be unstable against one.", "The hull is built from a list of measured and predicted phases of these elements, in the same method. Most of those were relaxed by a learned potential and then loosely by DFT, which in a few left the potential's cell as it was.", "In our tests the cohesive energies of 22 transition metals missed by 0.4 eV per atom on average, and a compound carries its elements' errors in proportion.", "The states at the Fermi level are averaged over about 0.1 eV.", "A label such as La1 counts that element's sites, in the structure's order.", "The formation energy is relative to double hcp La, ferromagnetic fcc Co (lower in r²SCAN than its usual form) and α-Ga.", "Our list of phases has no other structure of this formula, so none was compared.", "r²SCAN puts the magnetic metals Cr, Fe and Co too low in energy beside many of their compounds, so one that has been made can seem unstable, most of all where that element is among its competing phases. In our tests, the formation energies of CoSb, Co₂P, Zr₂Co, HfCo₂, FeGe, FeSi and Cr₃Si lay about 0.1 to 0.2 eV per atom above measured ones, but those of Pt's alloys with Cr or Fe (CrPt₃, FePt, FePt₃ and Fe₃Pt) lay about as far below."], "values": {"formation_energy_eV_per_atom": -0.439, "energy_above_hull_meV_per_atom": 92, "cohesive_energy_eV_per_atom": 4.09, "band_gap_eV": 0.0, "states_at_fermi_level_per_eV_per_atom": 0.66, "unenhanced_sommerfeld_coefficient_mJ_per_K2_per_mol_of_atoms": 1.56, "density_g_per_cm3": 6.88, "volume_Å3_per_atom": 24.05, "magnetic_order": "none", "dimensions_of_bonding": 3, "is_polar": false, "nearest_neighbours_Å": {"La–Co": 2.61, "Co–Ga": 2.67, "La–Ga": 3.18}, "neighbours": {"La1": "8 Ga at 3.25 Å and 4 La (2 at 3.58 and 2 at 3.79 Å) [distorted cuboctahedron]", "La2": "4 Co at 3.02 Å, 6 Ga (4 at 3.25 and 2 at 3.27 Å) and 6 La (2 at 3.74, 2 at 3.77 and 2 at 3.79 Å)", "La3": "8 Ga (4 at 3.23 and 4 at 3.65 Å) and 5 La (2 at 3.48, 1 at 3.58 and 2 at 3.79 Å)", "La4": "4 Co at 3.08 Å, 6 Ga at 3.23 Å and 6 La (2 at 3.74, 2 at 3.79 and 2 at 3.80 Å)", "La5": "2 Co at 2.61 Å (93° apart), 6 Ga (2 at 3.18, 2 at 3.22 and 2 at 3.58 Å) and 6 La at 3.40 to 3.80 Å", "Co": "6 La (2 at 2.61, 2 at 3.02 and 2 at 3.08 Å) and 3 Ga (1 at 2.67, 1 at 2.72 and 1 at 3.36 Å)", "Ga1": "8 La (4 at 3.23 and 4 at 3.27 Å) and 4 Co at 3.36 Å", "Ga2": "1 Co at 2.72 Å, 1 Ga at 2.73 Å (Co–Ga–Ga 113°) and 6 La (2 at 3.22 and 4 at 3.23 Å)", "Ga3": "1 Co at 2.67 Å, 1 Ga at 2.81 Å (Co–Ga–Ga 111°) and 8 La (2 at 3.18, 4 at 3.25 and 2 at 3.65 Å)"}, "shortest_distances_of_other_pairs_Å": {"Co–Co": 3.79}, "lowest_mixture_of_other_formulas": [{"formula": "LaGa", "space_group": "Cmcm", "share_of_atoms": 0.538, "formation_energy_eV_per_atom": -0.69, "structure_is_from": "the Materials Project"}, {"formula": "La5Ga3", "space_group": "P4/ncc", "share_of_atoms": 0.282, "formation_energy_eV_per_atom": -0.557, "structure_is_from": "the Materials Project"}, {"formula": "LaCo13", "space_group": "Fm-3c", "share_of_atoms": 0.179, "formation_energy_eV_per_atom": -0.012, "structure_is_from": "the Materials Project"}], "energy_above_that_mixture_meV_per_atom": 92}, "structure": {"cell": {"a": 14.294, "b": 21.336, "c": 3.785}, "sites": [["La", "2a", 0, 0, 0], ["La", "4g", 0.3131, 0, 0], ["La", "4i", 0, 0.1678, 0], ["La", "4i", 0, 0.3773, 0], ["La", "8p", 0.2437, 0.1704, 0], ["Co", "8q", 0.1687, 0.3902, 0.5], ["Ga", "2c", 0.5, 0, 0.5], ["Ga", "8q", 0.0955, 0.2725, 0.5], ["Ga", "8q", 0.1563, 0.0658, 0.5]], "relaxed_in": "r²SCAN", "before_relaxation": {"source": "a calculated one from the Alexandria database", "space_group": "Cmmm", "cell": {"a": 14.315, "b": 21.377, "c": 3.783}, "sites": [["La", "2a", 0, 0, 0], ["La", "4g", 0.3127, 0, 0], ["La", "4i", 0, 0.1669, 0], ["La", "4i", 0, 0.3763, 0], ["La", "8p", 0.2441, 0.1712, 0], ["Co", "8q", 0.1638, 0.3938, 0.5], ["Ga", "2c", 0.5, 0, 0.5], ["Ga", "8q", 0.097, 0.2711, 0.5], ["Ga", "8q", 0.1547, 0.0672, 0.5]]}}, "notes_on_the_results": {"notes": ["The relaxed crystal is itself among the listed phases, one from Alexandria.", "No lower state came from starting with parallel or opposed spins. The first, coarse run had moments, which died in the relaxation."]}, "run_times": {"relaxation_and_ground_state": ["The learned potential PET-OMat, first guess at the structure, which DFT may not use (24 atoms): 10 s on 4 vCPUs (AMD EPYC).", "r²SCAN single point (24 atoms, 24 k-points, spin-polarised): 2.0 min on 4 vCPUs (Intel Xeon).", "r²SCAN single point, 12 runs: from 12 s (24 atoms, 168 k-points) to 2.0 min (24 atoms, 99 k-points, spin-polarised, light settings) on 16 vCPUs, summing to 9.7 min.", "r²SCAN relaxation, 2 runs (24 atoms, 90 k-points, spin-polarised): 1.8 min (7 steps) and 2.3 min (6 steps) on 16 vCPUs (Intel Xeon).", "r²SCAN single point with band energies (24 atoms, 99 k-points, bands at 115 k-points): 71 s on 16 vCPUs (Intel Xeon).", "Together these used 4.1 vCPU-hours."]}}